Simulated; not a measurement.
{"formula": "LiV(PO4)F", "space_group": "P-1", "property": "relaxed structure and formation energy", "method": {"name": "r²SCAN+U (U = 1 eV on V)", "program": "dft", "known_error": "On oxides and halides with a U in our tests, it missed measured formation enthalpies by 0.03 eV per atom and volumes by 1% on average. Its competing phases and elements may have used any of our builds. Put on one zero, their energies agreed within 0.13 meV per atom in nine of ten, but about one magnetic run in fifty ended in another state."}, "notes": ["The hull is built from a list of measured and predicted phases of these elements, in the same method. Most of those were relaxed by a learned potential and then loosely by DFT, which in a few left the potential's cell as it was.", "The energies of the metals with a U, and of O₂, F₂ and Cl₂, each have a shift that is fitted to measured formation enthalpies.", "In our tests on fluorides of Cr and Co, the method favoured the metal's higher valence by about 0.2 eV per metal atom, which bears on the energy above the hull.", "A label such as V1 counts that element's sites, in the structure's order.", "A crystal with this formula and space group has been made, but this one began from another, predicted structure, and needn't have the same arrangement of atoms.", "The formation energy is relative to bcc Li, V's fitted energy, black P (measured enthalpies usually start from red P or else from white P, which lies higher), O₂'s fitted energy and F₂'s fitted energy.", "Its gap is called direct or indirect in the zone of the magnetic cell, which is twice as large as the crystal's primitive cell and folds its bands.", "In our tests on oxides, the gap in r²SCAN with a U missed measured ones by 0.5 eV on average, and was about as often too wide as too narrow.", "r²SCAN+U can choose the wrong magnetic order, or give one to a crystal that really has none."], "caution": "Some of these results are doubtful; see the notes after them.", "structure": {"cell": {"a": 5.159, "b": 5.333, "c": 7.315, "alpha": 108, "beta": 107.87, "gamma": 98.78}, "sites": [["Li", "2i", 0.2827, 0.6332, 0.2965], ["V", "1a", 0, 0, 0], ["V", "1b", 0, 0, 0.5], ["P", "2i", 0.3199, 0.6505, 0.7468], ["O", "2i", 0.0946, 0.6672, 0.8441], ["O", "2i", 0.2711, 0.7921, 0.5891], ["O", "2i", 0.3064, 0.3484, 0.6327], ["O", "2i", 0.3809, 0.2278, 0.0866], ["F", "2i", 0.1124, 0.9077, 0.2541]], "relaxed_in": "r²SCAN+U (U = 1 eV on V)", "before_relaxation": {"source": "a calculated one from the Open Quantum Materials Database", "space_group": "P-1", "cell": {"a": 5.16, "b": 5.312, "c": 7.211, "alpha": 107.4, "beta": 108.26, "gamma": 98.45}, "sites": [["Li", "2i", 0.2801, 0.6234, 0.2895], ["V", "1a", 0, 0, 0], ["V", "1b", 0, 0, 0.5], ["P", "2i", 0.3231, 0.6456, 0.7531], ["O", "2i", 0.0975, 0.661, 0.8526], ["O", "2i", 0.2738, 0.7867, 0.5908], ["O", "2i", 0.3099, 0.3427, 0.6382], ["O", "2i", 0.3762, 0.2399, 0.0779], ["F", "2i", 0.1328, 0.9181, 0.2598]]}}, "values": {"formation_energy_eV_per_atom": -2.742, "energy_above_hull_meV_per_atom": 0, "band_gap_eV": 1.73, "gap_is_direct": false, "least_direct_gap_eV": 1.75, "density_g_per_cm3": 3.26, "volume_Å3_per_atom": 10.95, "magnetic_order": "antiferromagnetic", "kind_of_order_is_decided_in_this_method": true, "net_moment_μB_per_formula_unit": 0.0, "dimensions_of_bonding": 3, "is_polar": false, "nearest_neighbours_Å": {"P–O": 1.53, "Li–F": 1.88, "V–O": 1.94}, "neighbours": {"Li": "1 F at 1.88 Å and 4 O (3 at 2.00 to 2.07 and 1 at 2.46 Å)", "V1 and V2": "4 O at 1.94 to 2.01 Å and 2 F at 2.00 to 2.01 Å [VO₄F₂ octahedron, angles 82 to 98°]", "P": "4 O (1 at 1.53, 2 at 1.54 and 1 at 1.55 Å)", "O1, O2 and O3": "1 P at 1.54 to 1.55 Å, 1 V at 1.99 to 2.01 Å and 1 Li at 2.00 to 2.07 Å", "O4": "1 P at 1.53 Å, 1 V at 1.94 Å (P–O–V 147°) and 1 Li at 2.46 Å", "F": "1 Li at 1.88 Å and 2 V at 2.00 and 2.01 Å"}, "shortest_distances_of_other_pairs_Å": {"Li–V": 2.93, "V–V": 3.66, "Li–Li": 3.9}, "lowest_mixture_of_other_formulas": [{"formula": "VPO4", "space_group": "Cmcm", "share_of_atoms": 0.75, "formation_energy_eV_per_atom": -2.574, "structure_is_from": "the Materials Project"}, {"formula": "LiF", "space_group": "Fm-3m", "share_of_atoms": 0.25, "formation_energy_eV_per_atom": -3.182, "structure_is_from": "the Materials Project"}], "energy_above_that_mixture_meV_per_atom": -16}, "notes_on_the_results": {"notes": ["DFT reaches this structure both by itself and after a learned potential has taken the relaxation's first steps. No distortion of lower symmetry was looked for, except any that an order of spins or orbitals brings, so the crystal may be unstable against one.", "Through its 4 O and 1 F, Li shares edges with 2 V and 1 P, and corners with 2 V and 2 P. Through its 4 O and 2 F, each V shares edges with 2 Li, and corners with 2 Li, 2 V (V–F–V 132°) and 4 P. Through its 4 O, P shares an edge with 1 Li, and corners with 2 Li and 4 V.", "Occupations of the d shells' natural orbitals, out of 1 for each spin, with U = 1 eV on V: V1, majority 0.99 × 2, 0.25, 0.17, 0.14 and minority 0.21, 0.16, 0.10, 0.07, 0.06; V2, majority 0.99 × 2, 0.25, 0.18, 0.14 and minority 0.21, 0.17, 0.10, 0.07, 0.05.", "The electrons with a U may settle in several states, and this is the lowest that a search found in this cell."]}, "run_times": {"relaxation_and_ground_state": ["The learned potential PET-OMat, first guess at the structure, which DFT may not use (16 atoms): 17 s on 4 vCPUs (Intel Xeon).", "r²SCAN+U single point, 20 runs (spin-polarised): from 9 s (16 atoms, 60 k-points) to 84 s (32 atoms, 120 k-points) on 16 vCPUs (Intel Xeon), summing to 7.4 min.", "r²SCAN+U single point, 7 runs (16 atoms, light settings): from 13 s (45 k-points) to 26 s (48 k-points, spin-polarised) on 4 vCPUs (Intel Xeon), summing to 2.6 min.", "r²SCAN+U search for the lowest filling of the orbitals, 3 runs (spin-polarised, light settings): from 79 s (32 atoms, 8 k-points) to 3.1 min (16 atoms, 18 k-points) on 4 vCPUs (Intel Xeon), summing to 7.3 min.", "r²SCAN+U relaxation, 2 runs (16 atoms, spin-polarised): 12 s (45 k-points, 5 steps) and 34 s (60 k-points, 8 steps) on 16 vCPUs.", "r²SCAN+U single point with band energies, 2 runs (32 atoms, 120 k-points, spin-polarised): 84 s (bands at 75 k-points) and 1.9 min (bands at 131 k-points) on 16 vCPUs (Intel Xeon).", "Together these used 3.7 vCPU-hours."]}}